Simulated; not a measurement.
{"formula": "AgIn2SbO6", "space_group": "R3", "property": "infrared spectrum", "method": {"name": "r²SCAN, from the harmonic vibrations at Γ and the Born charges", "program": "dft", "known_error": "In our tests of r²SCAN on 200 measured infrared and Raman lines of 41 crystals, half of the frequencies were within 1.6% and nine in ten within 7%, soft ones worst, but no intensity was compared with a measurement."}, "notes": ["By symmetry, the optical modes are 9A + 9E, seen in both Raman and infrared spectra.", "Only a few kinds of bond are examined in naming a mode's motion, so it may also stretch others.", "The lines are at their harmonic, transverse frequencies. Stability away from Γ wasn't calculated. Intensities are areas, averaged over directions and for a mole of the formula as it's written. A relative one has the largest as 100. Brackets give the direction of the field that is absorbed. Only the main shares of the kinetic energy are given.", "The values leave out spin–orbit coupling.", "The remaining notes are on the crystal's structure and ground state.", "r²SCAN puts Cu's and Ag's filled d levels too high, so such a compound's gap is typically 0.8 to 1.5 eV too narrow, and can close."], "values": {"infrared_active_lines": 18, "strongest_line_cm-1": 467, "its_intensity_km_per_mol": 1915, "total_intensity_km_per_mol": 6367, "highest_polar_longitudinal_frequency_cm-1": 663, "lines": [{"frequency_cm-1": 59, "symmetry": "A (∥ c)", "relative_intensity": 1, "raman_active": true, "kinetic_energy": "Ag 78%"}, {"frequency_cm-1": 117, "symmetry": "E (⊥ c)", "relative_intensity": 0, "raman_active": true, "kinetic_energy": "Ag 74%, In 19%"}, {"frequency_cm-1": 128, "symmetry": "A (∥ c)", "relative_intensity": 0, "raman_active": true, "kinetic_energy": "In 74%, Sb 21%"}, {"frequency_cm-1": 165, "symmetry": "E (⊥ c)", "relative_intensity": 0, "raman_active": true, "kinetic_energy": "In 80%"}, {"frequency_cm-1": 205, "symmetry": "A (∥ c)", "relative_intensity": 21, "raman_active": true, "kinetic_energy": "In 60%, O 32%"}, {"frequency_cm-1": 212, "symmetry": "E (⊥ c)", "relative_intensity": 12, "raman_active": true, "kinetic_energy": "O 52%, In 28%, Sb 19%"}, {"frequency_cm-1": 252, "symmetry": "E (⊥ c)", "relative_intensity": 9, "raman_active": true, "kinetic_energy": "O 61%, In 21%, Sb 16%"}, {"frequency_cm-1": 319, "symmetry": "A (∥ c)", "relative_intensity": 5, "raman_active": true, "kinetic_energy": "O 65%, Sb 24%"}, {"frequency_cm-1": 331, "symmetry": "E (⊥ c)", "relative_intensity": 28, "raman_active": true, "kinetic_energy": "O 84%", "motion": "stretches In–O"}, {"frequency_cm-1": 354, "symmetry": "A (∥ c)", "relative_intensity": 2, "raman_active": true, "kinetic_energy": "O 97%"}, {"frequency_cm-1": 393, "symmetry": "E (⊥ c)", "relative_intensity": 48, "raman_active": true, "kinetic_energy": "O 93%", "motion": "stretches In–O"}, {"frequency_cm-1": 418, "symmetry": "A (∥ c)", "relative_intensity": 32, "raman_active": true, "kinetic_energy": "O 91%", "motion": "stretches In–O"}, {"frequency_cm-1": 467, "symmetry": "E (⊥ c)", "relative_intensity": 100, "raman_active": true, "kinetic_energy": "O 90%", "motion": "stretches In–O and Sb–O"}, {"frequency_cm-1": 511, "symmetry": "A (∥ c)", "relative_intensity": 36, "raman_active": true, "kinetic_energy": "O 90%", "motion": "stretches Sb–O and In–O"}, {"frequency_cm-1": 529, "symmetry": "E (⊥ c)", "relative_intensity": 10, "raman_active": true, "kinetic_energy": "O 98%", "motion": "stretches In–O and Sb–O"}, {"frequency_cm-1": 608, "symmetry": "E (⊥ c)", "relative_intensity": 24, "raman_active": true, "kinetic_energy": "O 96%", "motion": "stretches In–O and Sb–O"}, {"frequency_cm-1": 645, "symmetry": "A (∥ c)", "relative_intensity": 4, "raman_active": true, "kinetic_energy": "O 99%", "motion": "stretches In–O"}, {"frequency_cm-1": 654, "symmetry": "A (∥ c)", "relative_intensity": 0, "raman_active": true, "kinetic_energy": "O 99%", "motion": "stretches Sb–O and In–O"}]}, "structure": {"cell": {"a": 5.526, "c": 14.791}, "sites": [["Ag", "3a", 0, 0, 0], ["In", "3a", 0, 0, 0.2295], ["In", "3a", 0, 0, 0.7444], ["Sb", "3a", 0, 0, 0.5409], ["O", "9b", 0.0205, 0.346, 0.1433], ["O", "9b", 0.0845, 0.7122, 0.2973]], "relaxed_in": "r²SCAN", "starting_structure": "a calculated one from the Alexandria database"}, "ground_state": {"method": "r²SCAN", "program": "dft", "energy_above_hull_meV_per_atom": 66, "magnetic_order": "none"}, "notes_on_the_results": {"notes": ["The Born charges, as means over directions and each element's atoms, are 1.33 for Ag, 3.48 for In, 4.45 for Sb and −2.12 for O. A line's dipole needn't follow from the mean Born charges, since their principal values run from 2.79 to 4.07 for In and from −2.88 to −1.45 for O."]}, "run_times": {"this_property": ["r²SCAN DFPT Γ-point phonons, permittivity and Born charges with their ground state (10 atoms, 7×7×7 k-mesh, further k-points of its own for the field's response): 3.5 min on 16 vCPUs (Intel Xeon)."]}}